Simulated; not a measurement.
{"formula": "Ba3PdAu", "space_group": "Amm2", "property": "orbital make-up of the electronic states", "method": {"name": "r²SCAN, with Löwdin's projections of the states", "program": "our DFT code", "known_error": "In our tests on 61 crystals, our DFT code and VASP agreed within 0.05 eV on a centre and 1 point on a share nine times in ten, but another choice of orbitals often changes a share by 10 to 60% of itself, and typically moves a centre by 0.1 eV, or by 0.3 for an early metal's d and 0.7 for a metal's p."}, "notes": ["Our DFT code projects the states on free atoms' orbitals, made orthogonal by Löwdin's method, and our own script averages over energy, so counts and shares are approximate.", "A shell's centre is the mean energy of the middle 80% of its filled states, over all its element's atoms, and its marks are the means around their 10% and 90% points. Its count includes its share of the bonds, so a formally empty shell has one too.", "Energies are from the Fermi level, and states are counted down to −12 eV, or −17 for Ba 5p. A shell may have gaps between its marks, so its centre is a mean and needn't be a level. Weight in a distant band can pull a mark far out, and the centre too.", "Densities of states are of both spins, and are converged to about 5%, except beside narrow peaks and in dips. Those at the Fermi level are averaged over about 0.1 eV, so beside a steep edge they take in its tail.", "The rest of the states lies in shells that aren't named, such as most elements' outer s, or in no orbital, as between the atoms. Most metals' empty p shells aren't projected on, so their neighbours' counts and shares take in part of that weight.", "The empty d shell of Ba is projected on for the shares, and not for the counts.", "The d shell of Ba is wide enough to take in part of the neighbours' states, so its weight at the Fermi level can be too high.", "These states are calculated without spin–orbit coupling, which would split Au 5d and Ba 5p."], "structure": {"cell": {"a": 4.439, "b": 15.736, "c": 11.413}, "sites": [["Ba", "4d", 0, 0.1226, 0], ["Ba", "4d", 0, 0.1244, 0.3503], ["Ba", "4e", 0.5, 0.1457, 0.6804], ["Pd", "4e", 0.5, 0.2486, 0.4282], ["Au", "2a", 0, 0, 0.751], ["Au", "2b", 0.5, 0, 0.1784]], "relaxed_in": "r²SCAN", "starting_structure": "a calculated one from the Alexandria database"}, "values": {"filled_shells": {"Ba 5p": {"electrons_per_atom": 6.0, "centre_eV": -14.32, "lower_mark_eV": -14.6, "upper_mark_eV": -14.1}, "Pd 4d": {"electrons_per_atom": 9.7, "centre_eV": -2.92, "lower_mark_eV": -3.1, "upper_mark_eV": -2.8}, "Au 5d": {"electrons_per_atom": 9.9, "centre_eV": -4.48, "lower_mark_eV": -4.7, "upper_mark_eV": -4.3}}, "states_at_the_fermi_level_per_eV_per_atom": 0.72, "mean_states_per_eV_per_atom_in_ranges_from_the_fermi_level": {"−1.5 to 0 eV": 0.41, "−0.3 to 0 eV": 0.56, "0 to 0.3 eV": 0.82, "0 to 1.5 eV": 1.06}, "shares_at_the_fermi_level_percent": {"Ba 5d": 68, "Pd 4d": 2, "Au 5d": 1, "the rest": 29}, "states_at_the_fermi_level_per_eV_per_atom_of_its_element": {"Ba 5d": 0.82, "Pd 4d": 0.06, "Au 5d": 0.029}}, "ground_state": {"method": "r²SCAN", "program": "our DFT code", "energy_above_hull_meV_per_atom": 65, "magnetic_order": "none"}, "notes_on_the_results": {"notes": ["Within 1.5 eV of the Fermi level the density of states, per eV and atom and averaged over about 0.1 eV, is highest (1.56) at +1.15 eV. Unaveraged, it is under 0.002, as in a gap or a very light band, from about −1.33 to −1.13 eV."]}, "run_times": {"this_property": ["Our DFT code, r²SCAN single point with density of states, 2 runs (10 atoms, 128 k-points, 735-point k-mesh for the density of states): 1.8 to 3.1 min each on 16 vCPUs (Intel Xeon).", "Of these, the runs added for the analysis of the shells (methods run: r²SCAN) used 49 vCPU-minutes.", "Of these, the runs added for the analysis of the Fermi level (methods run: r²SCAN) used 29 vCPU-minutes.", "A calculation may also rest on runs that weren't added for it."]}}